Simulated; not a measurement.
{"formula": "K2Cu2HfS4", "space_group": "C2/m", "property": "effective masses", "method": {"name": "r²SCAN without spin–orbit coupling or phonons, as the bare bands' conductivity masses, averaged over each edge's carriers at 300 K", "program": "The DFT code and BoltzTraP2 26.3.1"}, "notes": ["A carrier's mass is the harmonic mean over directions.", "The distance to the next band is the least at one k-point, among the states within 0.1 eV of the edge.", "Values are capped at 50 mₑ. A heavier mass is only rough, and the interpolation's noise can make it far too light.", "The remaining notes are on the crystal's structure and ground state.", "r²SCAN puts Cu's and Ag's filled d levels too high, so such a compound's gap is typically 0.6 to 1.1 eV too narrow, and can close."], "caution": "Some of these results are doubtful; see the notes after them.", "structure": {"cell": {"a": 13.888, "b": 3.781, "c": 7.462, "beta": 109.17}, "sites": [["K", "4i", 0.1361, 0, 0.5627], ["Cu", "4i", 0.3191, 0, 0.0132], ["Hf", "2a", 0, 0, 0], ["S", "4i", 0.1937, 0, 0.1769], ["S", "4i", 0.4825, 0, 0.225]], "relaxed_in": "r²SCAN", "starting_structure": "a calculated one, made by putting other elements into a structure from the Materials Project or the Crystallography Open Database and relaxing it with the learned potential PET-OMat"}, "values": {"electron_mass_mₑ": 0.55, "electron_masses_by_direction_mₑ": {"along b": 0.26, "at 2° from c": 0.73, "at 2° from the normal to the bc plane": 2.9}, "electron_density_of_states_mass_mₑ": 0.74, "effective_density_of_conduction_states_at_300_K_per_cm3": 1.6e+19, "conduction_bottom_at": "Γ", "distance_to_the_next_conduction_band_eV": 1.5, "hole_mass_mₑ": 0.9, "hole_masses_by_direction_mₑ": {"along b": 0.38, "along a": 1.4, "normal to the ab plane": "over 50"}, "hole_density_of_states_mass_mₑ": 2.1, "effective_density_of_valence_states_at_300_K_per_cm3": 7.4e+19, "valence_top_at": "Γ", "distance_to_the_next_valence_band_eV": 0.37}, "ground_state": {"method": "r²SCAN", "program": "dft", "energy_above_hull_meV_per_atom": 0, "magnetic_order": "none"}, "notes_on_the_results": {"notes": ["Holes, whose edge lies at Γ: 0.38 mₑ along b, 1.42 along a and 71 normal to the ab plane, with a harmonic mean of 0.90. Their density-of-states mass, with all bands and valleys, is 2.06 mₑ. At the edge's own wavevector, the next band lies 0.49 eV lower. Among the states within 0.1 eV of the edge, that vertical distance falls to about 0.37 eV.", "The gap of these bands, 0.28 eV, is well under HSE06's with spin–orbit coupling, 0.97, so a light band's mass is probably too light."], "on_the_method": {"known_error": "These bands' gap is far from HSE06's, which our tests don't cover, and a light band's mass can then be off by a factor of two or more."}}, "run_times": {"this_property": ["r²SCAN single point with band energies (9 atoms, 135 k-points, bands at 86 k-points): 34 s on 4 vCPUs (Intel Xeon).", "r²SCAN single point with band energies, 4 runs (9 atoms, 135 k-points): from 8 s (bands at 252 k-points) to 27 s (bands at 320 k-points) on 16 vCPUs, summing to 57 s.", "BoltzTraP2, band interpolation and Boltzmann transport (9 atoms, 3 bands, 512 irreducible k-points): 4 s on 4 vCPUs (Intel Xeon).", "Together these used 18 vCPU-minutes."]}}